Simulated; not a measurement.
{"formula": "Ca2RhGa", "space_group": "R3m", "property": "plasma frequency and Fermi velocity", "method": {"name": "r²SCAN+rVV10", "program": "The DFT code and BoltzTraP2 26.3.1", "known_error": "In our tests on 28 metals, its plasma frequencies missed the measured ones by 13% in the median and were mostly too high, most of all in the magnets Fe and FeSn, at 1.7 and 2.6 times the measured."}, "notes": ["BoltzTraP2 interpolated the bands from 512 irreducible k-points. The sums over the Fermi surface are at 300 K, without spin–orbit coupling. The plasma frequency is Drude's, unscreened. All electrons are taken to have one mean free path λ, which isn't calculated. Correlations that make electrons heavier are left out."], "structure": {"cell": {"a": 4.215, "c": 21.9}, "sites": [["Ca", "3a", 0, 0, 0], ["Ca", "3a", 0, 0, 0.1751], ["Rh", "3a", 0, 0, 0.4204], ["Ga", "3a", 0, 0, 0.7544]], "relaxed_in": "r²SCAN+rVV10", "starting_structure": "a calculated one from the Alexandria database"}, "values": {"plasma_frequency_eV": 4.42, "rms_fermi_velocity_1e5_m_per_s": 5.82, "resistivity_times_mean_free_path_1e-16_ohm_m2": 15.5, "lowest_plasma_frequency_eV": 4.03, "highest_plasma_frequency_eV": 4.6, "resistivity_times_mean_free_path_along_best_axis_1e-16_ohm_m2": 14.9, "resistivity_times_mean_free_path_along_worst_axis_1e-16_ohm_m2": 16.8}, "ground_state": {"method": "r²SCAN+rVV10", "program": "dft", "energy_above_hull_meV_per_atom": 62, "magnetic_order": "none"}, "notes_on_the_results": {"notes": ["The plasma frequency is 4.60 eV in the ab plane and 4.03 along c, with a root mean square of 4.42. On their own k-mesh, these sums have 0.62 states per eV and atom at the Fermi level.", "The resistivity times λ is 14.9 × 10⁻¹⁶ Ω m² in the ab plane and 16.8 along c, with a harmonic mean of 15.5."]}, "run_times": {"this_property": ["r²SCAN+rVV10 single point with band energies, 2 runs (4 atoms, 400 k-points): 25 s (bands at 98 k-points) and 25 s (bands at 213 k-points) on 4 vCPUs (Intel Xeon).", "r²SCAN+rVV10 single point with band energies, 3 runs (4 atoms, 400 k-points): from 7 s (bands at 320 k-points) to 19 s (bands at 512 k-points) on 16 vCPUs, summing to 39 s.", "BoltzTraP2, band interpolation and Boltzmann transport, 3 runs (4 atoms, 3 bands): from 6 s (213 irreducible k-points) to 7 s (98 irreducible k-points) on 4 vCPUs (Intel Xeon), summing to 19 s.", "Together these used 15 vCPU-minutes."]}}